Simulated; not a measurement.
{"formula": "TaFe2Pt9", "space_group": "P4/mmm", "property": "relaxed structure and formation energy", "method": {"name": "r²SCAN", "program": "our DFT code", "known_error": "On magnetic metals in our tests, it missed measured formation enthalpies by 0.08 eV per atom and volumes by 2% on average. Its competing phases and elements may have used any of our builds. Put on one zero, their energies agreed within 0.13 meV per atom in nine of ten, but about one magnetic run in fifty ended in another state."}, "notes": ["A learned potential took the relaxation's first steps, and DFT finished it. No distortion of lower symmetry was looked for, except any that an order of spins or orbitals brings, so the crystal may be unstable against one.", "The values with spin–orbit coupling rest on a further run, with no atom moved and the spins started along c. All the others leave it out. In our tests on six compounds, our DFT code and VASP differed by 0.01 eV per atom on average in the coupling's effect on the formation energy.", "The hull is built from a list of measured and predicted phases of these elements, in the same method. Most of those were relaxed by a learned potential and then loosely by DFT, which in a few left the potential's cell as it was.", "In our tests the cohesive energies of 22 transition metals missed by 0.4 eV per atom on average, and a compound carries its elements' errors in proportion.", "The states at the Fermi level are averaged over about 0.1 eV.", "A label such as Pt1 counts that element's sites, in the structure's order.", "The formation energy is relative to bcc Ta, ferromagnetic bcc Fe and fcc Pt.", "Our list of phases has no other structure of this formula, so none was compared.", "r²SCAN puts the magnetic metals Cr, Fe and Co too low in energy beside many of their compounds, so one that has been made can seem unstable, most of all where that element is among its competing phases. In our tests, the formation energies of CoSb, Co₂P, Zr₂Co, HfCo₂, FeGe, FeSi and Cr₃Si lay about 0.1 to 0.2 eV per atom above measured ones, but those of Pt's alloys with Cr or Fe (CrPt₃, FePt, FePt₃ and Fe₃Pt) lay about as far below.", "r²SCAN can give a metal moments that are too large, or that the real one lacks, and can choose the wrong order."], "structure": {"cell": {"a": 3.919, "c": 11.722}, "sites": [["Ta", "1a", 0, 0, 0], ["Fe", "2g", 0, 0, 0.3413], ["Pt", "1c", 0.5, 0.5, 0], ["Pt", "2e", 0, 0.5, 0.5], ["Pt", "2h", 0.5, 0.5, 0.3338], ["Pt", "4i", 0, 0.5, 0.1667]], "relaxed_in": "r²SCAN", "before_relaxation": {"source": "a guess, made by putting other elements into a known structure and scaling its cell", "space_group": "P4/mmm", "cell": {"a": 3.956, "c": 11.808}, "sites": [["Ta", "1a", 0, 0, 0], ["Fe", "2g", 0, 0, 0.3399], ["Pt", "1c", 0.5, 0.5, 0], ["Pt", "2e", 0, 0.5, 0.5], ["Pt", "2h", 0.5, 0.5, 0.336], ["Pt", "4i", 0, 0.5, 0.1729]]}}, "values": {"formation_energy_eV_per_atom": -0.467, "energy_above_hull_meV_per_atom": 0, "cohesive_energy_eV_per_atom": 6.17, "band_gap_eV": 0.0, "states_at_fermi_level_per_eV_per_atom": 0.49, "unenhanced_sommerfeld_coefficient_mJ_per_K2_per_mol_of_atoms": 1.16, "density_g_per_cm3": 18.89, "volume_Å3_per_atom": 15.0, "magnetic_order": "antiferromagnetic", "kind_of_order_is_decided_in_this_method": true, "net_moment_μB_per_formula_unit": 0.0, "formation_energy_with_spin_orbit_eV_per_atom": -0.448, "band_gap_with_spin_orbit_eV": 0.0, "states_at_fermi_level_with_spin_orbit_per_eV_per_atom": 0.48, "dimensions_of_bonding": 3, "is_polar": false, "nearest_neighbours_Å": {"Fe–Pt": 2.7, "Pt–Pt": 2.76, "Ta–Pt": 2.77}, "neighbours": {"Ta": "12 Pt at 2.77 Å [cuboctahedron]", "Fe": "12 Pt (4 at 2.70, 4 at 2.77 and 4 at 2.83 Å) [cuboctahedron]", "Pt1": "8 Pt at 2.77 Å and 4 Ta at 2.77 Å [cuboctahedron]", "Pt2": "4 Fe at 2.70 Å and 8 Pt (4 at 2.76 and 4 at 2.77 Å) [cuboctahedron]", "Pt3": "8 Pt (4 at 2.76 and 4 at 2.77 Å) and 4 Fe at 2.77 Å [cuboctahedron]", "Pt4": "2 Ta at 2.77 Å, 8 Pt at 2.77 Å and 2 Fe at 2.83 Å [cuboctahedron]"}, "shortest_distances_of_other_pairs_Å": {"Fe–Fe": 3.72, "Ta–Ta": 3.92}, "lowest_mixture_of_other_formulas": [{"formula": "TaFePt6", "space_group": "P4/mmm", "share_of_atoms": 0.667, "formation_energy_eV_per_atom": -0.55, "structure_is_from": "Alexandria"}, {"formula": "FePt3", "space_group": "Pm-3m", "share_of_atoms": 0.333, "formation_energy_eV_per_atom": -0.297, "structure_is_from": "the Materials Project"}], "energy_above_that_mixture_meV_per_atom": -1}, "run_times": {"relaxation_and_ground_state": ["The learned potential PET-OMat, first guess at the structure, which DFT may not use (12 atoms): 10 s on 4 vCPUs (AMD EPYC).", "Our DFT code, r²SCAN single point, 5 runs (12 atoms): from 16 s (50 k-points, spin-polarised) to 45 s (256 k-points, spin-polarised, light settings) on 4 vCPUs (Intel Xeon), summing to 2.5 min.", "Our DFT code, r²SCAN single point, 12 runs (spin-polarised): from 17 s (24 atoms, 128 k-points, light settings) to 70 s (24 atoms, 320 k-points) on 16 vCPUs (Intel Xeon), summing to 5.6 min.", "Our DFT code, r²SCAN relaxation, 2 runs (spin-polarised, 4 steps): 19 s (12 atoms, 196 k-points) and 45 s (24 atoms, 112 k-points) on 16 vCPUs (Intel Xeon).", "Our DFT code, r²SCAN single point with band energies (24 atoms, 320 k-points, bands at 113 k-points, spin-polarised): 57 s on 16 vCPUs (AMD EPYC).", "Our DFT code, r²SCAN single point with density of states (24 atoms, 60 k-points, 480-point k-mesh for the density of states, spin-polarised): 58 s on 16 vCPUs (Intel Xeon).", "Our DFT code, r²SCAN+SOC single point with density of states (24 atoms, 60 k-points, 480-point k-mesh for the density of states): 4.4 min on 16 vCPUs (Intel Xeon).", "Together these used 3.6 vCPU-hours."]}}